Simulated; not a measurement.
{"formula": "Sc4Fe3In16", "space_group": "P4/mmm", "property": "magnetic ground state among collinear orders", "method": {"name": "r²SCAN", "program": "dft", "known_error": "On metals of V to Ni other than oxides and halides in our tests, it told rightly whether a magnet has a net moment or is an antiferromagnet in 82 of 96, made strong magnets' net moments 14% too large on average, and gave moments to 13 of 22 that have no magnetic order. Its competing phases and elements may have used any of our builds. Put on one zero, their energies agreed within 0.13 meV per atom in nine of ten, but about one magnetic run in fifty ended in another state."}, "notes": ["The moments are spins alone, and a site's is that within a sphere whose radius is about 0.4 of its atom's shortest bond.", "A label such as Fe1 counts that element's sites, in the structure's order.", "r²SCAN puts the magnetic metals Cr, Fe and Co too low in energy beside many of their compounds, so one that has been made can seem unstable, most of all where that element is among its competing phases.", "Plain r²SCAN's moments in the antiferromagnetic metals that we tested were about right where the measured ones are large, but 1 to 2 μB too high where those are about 2 μB or less. Plain r²SCAN also gives moments, small or large, to many metals that have no magnetic order."], "caution": "Some of these results are doubtful; see the notes after them.", "values": {"magnetic_order": "antiferromagnetic", "kind_of_order_is_decided_in_this_method": true, "net_moment_μB_per_formula_unit": 0.0, "site_moments_μB": {"Fe1": [2.29, -2.29], "Fe2": [2.53, -2.53]}, "list_of_orders": [{"order": "the ground state's order (spins opposed in all of the Fe2–Fe2 pairs at 4.59 Å and half of the Fe1–Fe2 pairs at 6.81 Å)", "energy_meV_per_magnetic_atom": -69}, {"order": "spins opposed in half of the Fe2–Fe2 pairs at 4.59 Å and half of the Fe1–Fe2 pairs at 6.81 Å", "energy_meV_per_magnetic_atom": -23}, {"order": "parallel spins", "energy_meV_per_magnetic_atom": 0}]}, "structure": {"cell": {"a": 6.488, "c": 11.986}, "sites": [["Sc", "4i", 0, 0.5, 0.1912], ["Fe", "1a", 0, 0, 0], ["Fe", "2e", 0, 0.5, 0.5], ["In", "2g", 0, 0, 0.2116], ["In", "2h", 0.5, 0.5, 0.1948], ["In", "4j", 0.2744, 0.2744, 0], ["In", "8r", 0.2518, 0.2518, 0.3759]], "relaxed_in": "r²SCAN", "starting_structure": "a guess, made by putting other elements into a known structure and scaling its cell"}, "ground_state": {"method": "r²SCAN", "program": "dft", "energy_above_hull_meV_per_atom": 110}, "notes_on_the_results": {"notes": ["By their coarse meshes of k-points, the list's energies can be several meV off.", "Spins are opposed in all of the Fe2–Fe2 pairs at 4.59 Å and in none of the Fe1–Fe1 pairs at 6.49 Å.", "This is the lowest state found from 12 collinear starts. The list's distances and energies, per Fe, are from rougher runs with fewer k-points, on the structure relaxed from parallel spins. With the two compared states relaxed and with the full k-points, this state lies 65 meV per Fe below parallel spins. The list leaves out further states, from −63 up.", "In its magnetic order, a distortion shifts atoms by up to 0.01 Å, which is averaged out in the structure that is given."]}}